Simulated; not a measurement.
{"formula": "Dy2PdGe6", "space_group": "Cmce", "property": "electric field gradients and quadrupole couplings", "method": {"name": "r²SCAN", "program": "our DFT code", "known_error": "In our tests on 74 crystals, 83 quadrupole couplings of various elements lay typically 10% from the measured ones, and within 25% four times in five, though small ones can be far off."}, "notes": ["The gradients are for atoms at rest. Vzz is the tensor's principal value of largest size. A coupling is the size of eQVzz/h, for the isotope's tabulated quadrupole moment Q (Stone, IAEA, INDC(NDS)-0833, 2021). A site's number counts its element's sites in the structure's order.", "The gradient at Pd is what is left of large parts that cancel. In our repeats of gradients over 0.3 × 10²¹ V/m² that passed our other checks, our DFT code's and VASP's sizes differed by over a quarter at 3 of 36 sites of Pd and 12 of 55 of Pt.", "In our tests on five metals of lanthanides with 4f in the core, each relaxed in both codes, our DFT code's and VASP's gradients at atoms other than the lanthanide and Pt differed by up to a quarter, and small ones and their asymmetries by more.", "Any hyperfine field from the 4f moments of Dy is left out.", "The remaining notes are on the crystal's structure and ground state.", "Dy is calculated as trivalent, with its 4f electrons held in the core, so their moment and levels are left out. Its PAW file is pslibrary's, regenerated with an added f projector that was set by agreement with VASP."], "caution": "Some of these results are doubtful; see the notes after them.", "values": {"sites": {"Dy": {"Vzz_1e21_V_per_m2": null}, "Pd": {"Vzz_1e21_V_per_m2": -4.46, "asymmetry": 0.07, "isotope": "105Pd", "quadrupole_coupling_size_MHz": 71.2, "highest_NQR_line_MHz": 21.3}, "Ge1": {"Vzz_1e21_V_per_m2": -4.81, "asymmetry": 0.8, "Vzz_axis": "at 35° to its shortest bond (to Pd)", "isotope": "73Ge", "quadrupole_coupling_size_MHz": 22.8, "highest_NQR_line_MHz": 3.6}, "Ge2": {"Vzz_1e21_V_per_m2": -10.2, "asymmetry": 0.34, "Vzz_axis": "along a", "isotope": "73Ge", "quadrupole_coupling_size_MHz": 48.3, "highest_NQR_line_MHz": 7.97}, "Ge3": {"Vzz_1e21_V_per_m2": 7.23, "asymmetry": 0.28, "Vzz_axis": "at 38° to its shortest bond (to Ge)", "isotope": "73Ge", "quadrupole_coupling_size_MHz": 34.3, "highest_NQR_line_MHz": 5.68}, "Ge4": {"Vzz_1e21_V_per_m2": -4.73, "asymmetry": 0.58, "Vzz_axis": "at 42° to its shortest bond (to Pd)", "isotope": "73Ge", "quadrupole_coupling_size_MHz": 22.4, "highest_NQR_line_MHz": 3.63}, "Ge5": {"Vzz_1e21_V_per_m2": -5.05, "asymmetry": 0.34, "Vzz_axis": "at 31° to its shortest bond (to Ge)", "isotope": "73Ge", "quadrupole_coupling_size_MHz": 23.9, "highest_NQR_line_MHz": 3.95}}}, "structure": {"cell": {"a": 8.174, "b": 8.045, "c": 21.551}, "sites": [["Dy", "16g", 0.249, 0.1241, 0.0812], ["Pd", "8f", 0, 0.127, 0.8573], ["Ge", "8f", 0, 0.0939, 0.3066], ["Ge", "8f", 0, 0.1193, 0.5417], ["Ge", "8f", 0, 0.1315, 0.9711], ["Ge", "8f", 0, 0.1536, 0.1925], ["Ge", "16g", 0.2219, 0.1263, 0.6931]], "relaxed_in": "r²SCAN", "starting_structure": "a calculated one from the Materials Project"}, "ground_state": {"method": "r²SCAN", "program": "our DFT code", "energy_above_hull_meV_per_atom": 0, "magnetic_order_without_4f_moments": "none"}, "notes_on_the_results": {"notes": ["In 10²¹ V/m², Vzz comes out as −5.01 (asymmetry 0.51) at Dy. That isn't given as a value, since the 4f electrons are frozen as a round shell, which leaves out their own gradient.", "By Löwdin's projections, Ge2's p orbital along the axis of Vzz holds 1.13 electrons, and the two across it 0.89 each on average; Ge3's p orbital along the axis of Vzz holds 0.86 electrons, and the two across it 1.06 each on average; Ge5's p orbital along the axis of Vzz holds 0.98 electrons, and the two across it 0.87 each on average. These counts move charge from anions to cations, so they compare only between sites with like neighbours, and to about 0.03 electron. In our tests such counts followed large changes of a gradient, but not always those of about 10%.", "At Pd, a coarser mesh of k-points may change the gradient by up to a quarter, or by 0.04 × 10²¹ V/m² where it is small."]}, "run_times": {"this_property": ["Our DFT code, r²SCAN single point with electric field gradients, 2 runs (36 atoms): 67 s (72 k-points) and 1.9 min (196 k-points) on 16 vCPUs (Intel Xeon).", "Our DFT code, r²SCAN single point (36 atoms, 144 k-points): 2.0 min on 16 vCPUs (Intel Xeon).", "Together these used 81 vCPU-minutes."]}}